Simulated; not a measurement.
{"formula": "NpB6", "space_group": "Pm-3m", "property": "magnetic ground state among collinear orders", "method": {"name": "r²SCAN", "program": "dft", "known_error": "On compounds of Ce, Yb and the actinides in our tests, it told rightly whether a magnet has a net moment or is an antiferromagnet in 29 of 41, and gave moments to 30 of 43 that have no magnetic order."}, "notes": ["The moments are spins alone, and a site's is that within a sphere whose radius is about 0.4 of its atom's shortest bond.", "The values with spin–orbit coupling rest on a further run, with no atom moved and the spins started along c. All the others leave it out.", "A partly filled 5f shell has several states in r²SCAN, and a calculation can end in one that is up to 0.1 eV per atom above the lowest, with another gap and another ranking of the magnetic orders. In our tests, r²SCAN's volumes for metals with moments on uranium, plutonium or americium ran from 6% too small to 15% too large.", "The moments on neptunium are the spins alone, without the orbital moment, which opposes the spin and is usually as large or larger. The real moments on neptunium, and their order, may be quite different, and in many such metals they vanish.", "DFT can miss strong correlation in the 5f bands of neptunium, so the real states at the Fermi level may be quite different.", "r²SCAN can give a metal moments that are too large, or that the real one lacks, and can choose the wrong order."], "caution": "Some of these results are doubtful; see the notes after them.", "values": {"magnetic_order": "antiferromagnetic", "kind_of_order_is_decided_in_this_method": false, "net_moment_μB_per_formula_unit": 0.0, "site_moments_μB": {"Np": [3.79, -3.79]}, "with_spin_orbit": {"sizes_of_spin_moments_μB": {"Np": 3.61}}, "without_it_on_the_same_k_points": {"sizes_of_spin_moments_μB": {"Np": 3.79}}, "list_of_orders_from_another_structure_or_filling": [{"order": "the ground state's order (spins opposed in 1/3 of the Np–Np pairs at 4.10 Å)", "energy_meV_per_magnetic_atom": -318}, {"order": "spins opposed in all of the Np–Np pairs at 4.10 Å", "energy_meV_per_magnetic_atom": -292}, {"order": "spins opposed in 2/3 of the Np–Np pairs at 4.10 Å", "energy_meV_per_magnetic_atom": -21}, {"order": "parallel spins", "energy_meV_per_magnetic_atom": 0}]}, "structure": {"cell": {"a": 4.104}, "sites": [["Np", "1a", 0, 0, 0], ["B", "6f", 0.1987, 0.5, 0.5]], "relaxed_in": "r²SCAN", "starting_structure": "a calculated one from the Materials Project"}, "ground_state": {"method": "r²SCAN", "program": "dft", "energy_above_hull_meV_per_atom": 0}, "notes_on_the_results": {"notes": ["By their coarse meshes of k-points, the list's energies can be several meV off.", "The runs in the list of orders had another structure, spin state or filling of the orbitals than the ground state, so their energies don't measure the coupling of its spins.", "Spins are opposed in 1/3 of the Np–Np pairs at 4.10 Å and in 2/3 at 5.80 Å. The spins form alternating (100) layers, 4.1 Å apart.", "This is the lowest state found from four collinear starts. The list's distances and energies, per Np, are from rougher runs with fewer k-points, on the structure to which parallel spins first relaxed. With the two compared states relaxed and with the full k-points, this state lies 252 meV per Np below parallel spins.", "Parallel spins gain 66 meV per Np by a distortion that changes the crystal's symmetry, to which an opposed order led, and the comparison allows for that. Much of that gain may come from another filling of the f orbitals, and not from the atoms' moves.", "Its orders lie further apart than couplings of spins could put them, mostly by their fillings of the 5f orbitals, so the order is in doubt."]}}